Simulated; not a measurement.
{"material": "A free film of polar orthorhombic (Pca2₁) Hf0.5Zr0.5O2 with (111) faces, 5 layers of cations thick, at its crystal's own lattice, with 2 × (H2O taken up) on each face of the cell", "series": ["A free film of polar orthorhombic (Pca2₁) Hf0.5Zr0.5O2 with (111) faces, 5 layers of cations thick, at its crystal's own lattice, with both faces ended alike. What changes is the ending.", "A free film of a compound in the phase polar orthorhombic (Pca2₁) with (111) faces, 5 layers of cations thick, at its crystal's own lattice, with 2 × (H2O taken up) on each face of the cell. What changes is the compound.", "A free film of Hf0.5Zr0.5O2 with faces that come from the fluorite cube's {111}, 5 layers of cations thick, at its crystal's own lattice, with 2 × (H2O taken up) on each face of the cell. What changes is the phase and its face.", "A free film of polar orthorhombic (Pca2₁) Hf0.5Zr0.5O2 with (111) faces, 5 layers of cations thick, at its crystal's own lattice, with n × (H2O taken up) on each face of the cell. What changes is the number n.", "A free film of polar orthorhombic (Pca2₁) Hf0.5Zr0.5O2 with (111) faces, 5 layers of cations thick, at its crystal's own lattice, with 2 × (H2O taken up) on each face of the cell. What changes is what cancels the polarisation's bound charge."], "method": "Plane-wave PAW DFT in VASP 6.6.1, with static nuclei and a 600 eV cutoff, on a neutral periodic film of Zr10Hf10O44H8 with 14 Å of vacuum and a dipole correction. It was cut from the crystal's r²SCAN+rVV10 structure (indexed on a cell of 5.248, 5.039 and 5.061 Å at 90.0°, 90.2° and 90.0°), with a face of 7.142 × 7.275 Å at 60.9°. Hf and Zr fill alternate planes, which cross the film. Energies are on a 1×2 k-mesh that is shifted off Γ. Levels are on a 2×2 one with Γ, which can miss a band's edge, and so are HSE06's energies, as differences from r²SCAN+rVV10's. One-shot HSE06 is HSE06's energy and levels on r²SCAN+rVV10's orbitals, without self-consistency. There is no vibrational energy, substrate or electrode. The learned potential PET-MAD, with an electrostatic term of ours, relaxed 1215 arrangements of a face on 1 cut of the crystal, with the inside held, and then 48 whole films. It also relaxed 2 starts made from the forms that like films take at another thickness or strain, in a smaller cell or in a like compound, or from its own with Hf and Zr exchanged. With steps from PET-MAD, r²SCAN+rVV10 relaxed 6 structures, and this is the lowest that keeps the phase. The others ended +0.02, +0.04, +0.05, +0.06 and +0.08 eV from it. No larger cell was searched, and no other phase unless this film or a like one fell into it. Every atom was free, with no symmetry. The other functionals' values are single points on that structure and on its crystal's. By our own marks, a film keeps its phase if at most a twentieth of its middle layers' bonds break, as few are new, and as vectors they lie within 0.35 Å of the crystal's on average. A bond that moves by over 1.2 Å counts as broken.", "known_errors": ["r²SCAN+rVV10's adsorption energies of water, with no vibrations, against 10 heats measured on oxides' powders: 39% off on average (our mark is 25%), and 10 are too large in size; the changes between them are 59% off (mark 50%), and 26 of 33 go the right way. This missed our marks.", "r²SCAN+rVV10's adsorption energies of water and ammonia, with no vibrations, against 6 from thermal desorption off single faces of TiO2 and MgO: 24% off on average (our mark is 25%), and 5 are too large in size; the changes between them are 40% off (mark 50%), and 6 of 6 go the right way. This met our marks.", "r²SCAN+rVV10's surface energies with water, against 7 measured on powders: 62% off on average (our mark is 25%), and 0 are too large in size; the changes between them are 92% off (mark 50%), and 13 of 17 go the right way. This missed our marks.", "The crystals' ionisation energies in HSE06, one-shot or self-consistent, against 9 from photoemission on oxides and GaN: 7% off on average (our mark is 10%), and 3 are too large in size; the changes between them are 71% off (mark 50%), and 24 of 27 go the right way. This missed our marks.", "A search with twice the effort, from another seed, found a lower form, by over 0.02 J/m², in 3 of 34 films with an ending or moved ions that keep their phase. The largest gain was 0.09 J/m², or 8% of their mean surface energy.", "The records give the forms so found, but a film with no such start may have missed as much.", "With hydrogen on the faces, the levels depend on which of several nearly tied arrangements is lowest. In 33 of our first 94 watered films with several forms, those within 0.1 eV of each other differed by over 0.5 eV in the vacuum's step, and by up to 1.9 eV, or 30% of an ionisation energy.", "In PBEsol, Quantum ESPRESSO's energies for each area differ from VASP's by 1.1% on average, in 82 of our bare films.", "On average over the 306 of our bare Hf0.5Zr0.5O2 films that had both, one-shot HSE06 differs from self-consistent HSE06 by 0.2% in the energy for each area, +0.05 eV (+0.6%) in the ionisation energy and +0.13 eV (+2.4%) in the gap."], "doubts": ["Some of these results are doubtful; see the notes after them."], "thickness_at_the_crystal's_density_nm": 1.47, "r²SCAN+rVV10_phase": "Of the 53 bonds that its middle has as cut, it has broken 0, and it has made 0 new. As vectors they lie 0.11 Å from the crystal's. The coordination there is 6.6. So it keeps its phase.", "energies": {"about": "The film's energy over that of its crystal and the gases, for the area of its two faces, so it's their mean. The cell takes up 4 H2O, as free molecules at 0 K.", "excess_energy_J_per_m2": {"r²SCAN+rVV10": 0.586, "r²SCAN": 0.443, "PBEsol": 0.369, "LDA": 0.303, "one-shot HSE06": 0.433, "spread_as_percent_of_the_main_value": 48}, "the_compound's_usual_phase": "monoclinic (P2₁/c)", "the_film's_energy_over_that_phase's_crystal_and_the_gases_meV_per_cation": {"r²SCAN+rVV10": 204.6, "r²SCAN": 180.1, "PBEsol": 159.7, "LDA": 129.1, "one-shot HSE06": 188.9}, "its_own_crystal's_part_of_that_meV_per_cation": {"r²SCAN+rVV10": 38.7, "r²SCAN": 54.6, "PBEsol": 55.2, "LDA": 43.3, "one-shot HSE06": 66.1}, "coverage": "4.41 × (H2O taken up) per nm²", "energy_of_the_change_from_the_bare_film_eV": {"for": "each (H2O taken up)", "r²SCAN+rVV10": -1.525, "r²SCAN": -1.375, "PBEsol": -1.39, "LDA": -1.823, "one-shot HSE06": -1.221, "methods_agree_on_the_sign": "yes"}}, "r²SCAN+rVV10_stress": {"about": "The film's stress beyond its crystal's, as the mean of its two faces. It's positive where a face would shrink, and x is along the cell's first axis.", "excess_stress_N_per_m": {"xx": -0.63, "yy": 0.2, "xy": 0.38}}, "r²SCAN+rVV10_polarisation": {"the_crystal's_bound_charge_by_formal_charges": "0.87 e on each face of the cell (31 μC/cm²), positive on the bottom", "cations'_mean_shift_against_the_anions_along_x_y_and_the_normal_A": {"in_the_crystal": [0.204, -0.127, -0.16], "in_the_film's_middle": [0.191, -0.108, -0.057]}, "about_that_shift": "The film's is the crystal's, plus the mean change in each middle cation's offset from the centre of the 8 anions that are its nearest in the unstrained crystal. ", "that_shift_in_the_middle_along_the_crystal's_as_percent_of_it": 74}, "levels_eV": {"the_top's_vacuum_over_the_bottom's": {"r²SCAN+rVV10": 1.43, "r²SCAN": 1.44, "PBEsol": 1.3, "LDA": 1.31}, "about_the_edges": "Against the vacuum beside each face. The film's own edges are its last filled and first empty levels, wherever in the film they lie. The crystal's edges are those of the bulk, placed by the mean potential at the middle layers' cations, so they leave out surface states and confinement.", "the_film's_own_edges": {"r²SCAN+rVV10": {"top": {"ionisation_energy": 7.14, "electron_affinity": 3.76}, "bottom": {"ionisation_energy": 5.71, "electron_affinity": 2.33}, "gap": 3.38}, "one-shot HSE06": {"top": {"ionisation_energy": 7.93, "electron_affinity": 3.29}, "bottom": {"ionisation_energy": 6.5, "electron_affinity": 1.86}, "gap": 4.64}}, "the_crystal's_edges": {"r²SCAN+rVV10": {"top": {"ionisation_energy": 7.92, "electron_affinity": 3.37}, "bottom": {"ionisation_energy": 6.49, "electron_affinity": 1.94}, "gap": 4.55}, "one-shot HSE06": {"top": {"ionisation_energy": 8.67, "electron_affinity": 2.89}, "bottom": {"ionisation_energy": 7.24, "electron_affinity": 1.46}, "gap": 5.78}}, "change_in_the_crystal's_ionisation_energy_from_the_bare_film_as_the_faces'_mean": {"r²SCAN+rVV10": -0.11, "one-shot HSE06": -0.11, "methods_agree_on_the_sign": "yes"}}, "r²SCAN+rVV10_structure": {"about": "Coordinations are Hoppe's effective ones, with their weighted bond lengths. An anion's charge is Bader's, with its hydrogens'. A face's anions are those down to 1.2 Å under its outer layer of cations.", "space_group_within_0.05_A": "P1", "its_cut_leaves_two_like_faces": false, "the_crystal": {"coordination": 6.8, "bond_A": 2.139, "bader_charge_e": 2.67, "anions": ["4 O on 3 cations at 2.11 Å, -1.33 e", "4 O on 4 cations at 2.18 Å, -1.35 e"]}, "layers_of_cations_from_the_top": {"coordination": [6.3, 6.6, 6.6, 6.7, 6.4], "bond_A": [2.13, 2.131, 2.131, 2.134, 2.124], "bader_charge_e": [2.67, 2.68, 2.67, 2.67, 2.67]}, "spacings_between_them_A": [2.969, 2.968, 2.983, 2.877], "their_changes_from_the_crystal's_percent": [0.7, 0.6, 1.1, -2.4], "each_face's_anions_and_any_foreign_ones_inside": {"top": ["4 O on 3 cations at 2.12 Å, -1.32 e", "2 O on 4 cations at 2.18 Å, -1.35 e", "2 OH on 1 cation at 2.03 Å, -0.65 e", "2 OH on 2 cations at 2.13 Å, -0.68 e"], "bottom": ["3 O on 3 cations at 2.12 Å, -1.32 e", "3 O on 4 cations at 2.19 Å, -1.35 e", "2 OH on 1 cation at 2.06 Å, -0.66 e", "2 OH on 2 cations at 2.13 Å, -0.69 e"]}, "cell_A": [[7.142, 0.0, 0.0], [3.541, 6.355, 0.0], [0.0, 0.0, 30.9]], "fractional_positions": {"H": "0.3300 0.5990 0.7742; 0.7984 0.5605 0.7736; 0.3384 0.3202 0.7499; 0.7899 0.8380 0.7418; 0.2876 0.9026 0.2622; 0.7945 0.9237 0.2571; 0.7563 0.1904 0.2341; 0.5739 0.7914 0.2258", "O": "0.4502 0.4892 0.7591; 0.8765 0.6073 0.7555; 0.2742 0.2564 0.7310; 0.7447 0.9687 0.7232; 0.3090 0.8683 0.7129; 0.8122 0.3089 0.7089; 0.1355 0.6518 0.6909; 0.6741 0.6812 0.6728; 0.1374 0.1839 0.6614; 0.5220 0.2618 0.6600; 0.9348 0.9610 0.6325; 0.4064 0.6411 0.6230; 0.9851 0.5423 0.6184; 0.4752 0.9903 0.6167; 0.8035 0.3366 0.5948; 0.3341 0.3529 0.5752; 0.7882 0.8705 0.5664; 0.1811 0.9516 0.5624; 0.5924 0.6429 0.5367; 0.0611 0.3320 0.5267; 0.6463 0.2285 0.5232; 0.1371 0.6746 0.5220; 0.4615 0.0231 0.5000; 0.9927 0.0371 0.4791; 0.4466 0.5491 0.4694; 0.8411 0.6394 0.4662; 0.2447 0.3272 0.4412; 0.7238 0.0129 0.4316; 0.3053 0.9086 0.4285; 0.7991 0.3624 0.4247; 0.1271 0.7129 0.3938; 0.6450 0.7291 0.3833; 0.4837 0.3246 0.3752; 0.1204 0.2120 0.3735; 0.8750 0.0322 0.3447; 0.9669 0.5711 0.3392; 0.4303 0.6332 0.3295; 0.4778 0.0406 0.3259; 0.8055 0.3883 0.2966; 0.2770 0.4205 0.2885; 0.1483 0.9853 0.2798; 0.8726 0.7788 0.2720; 0.5128 0.7638 0.2509; 0.6664 0.1496 0.2499", "Hf": "0.9902 0.4720 0.6968; 0.9980 0.9947 0.6939; 0.6649 0.6717 0.6014; 0.6476 0.1679 0.5992; 0.3248 0.3563 0.5047; 0.3111 0.8481 0.5024; 0.9798 0.0427 0.4090; 0.9771 0.5227 0.4067; 0.5912 0.2833 0.3107; 0.6631 0.7154 0.3100", "Zr": "0.4830 0.5333 0.6955; 0.4691 0.0159 0.6869; 0.1429 0.2151 0.5952; 0.1360 0.7014 0.5928; 0.8018 0.8995 0.5005; 0.7925 0.3911 0.4969; 0.4675 0.5858 0.4042; 0.4618 0.0648 0.3985; 0.1061 0.7491 0.3165; 0.1323 0.2562 0.3088"}}, "notes_on_the_results": {"doubts": ["By formal charges, the crystal's polarisation and any moved ions leave over 11 μC/cm² on each face. So its energy and stress include those of the field and the changed polarisation throughout it, and aren't its faces' own."]}, "run_times": ["a crystal's r²SCAN+rVV10 relaxation in VASP, with steps from PET-MAD, 2 runs (12 atoms): 255 to 281 s each on 16 vCPUs (AMD EPYC, Intel Xeon).", "a search of the faces with the learned potential PET-MAD, 5 runs (60 to 72 atoms): 336 to 1,139 s each on 16 vCPUs (AMD EPYC).", "a film's r²SCAN+rVV10 relaxation in VASP, with steps from PET-MAD, 9 runs (60 to 72 atoms): 697 to 1,212 s each on 16 vCPUs (AMD EPYC, Intel Xeon).", "relaxations with the learned potential PET-MAD, 4 runs (60 to 72 atoms): 54 to 122 s each on 8 vCPUs (AMD EPYC, Intel Xeon).", "a film's single points in VASP, in r²SCAN+rVV10, r²SCAN, PBEsol and the LDA, with Bader's charges by critic2, 2 runs (60 to 72 atoms): 1,193 to 1,485 s each on 16 vCPUs (AMD EPYC).", "a film's one-shot HSE06 single point in VASP, after one in r²SCAN+rVV10 (72 atoms): 1,308 s on 32 vCPUs (AMD EPYC).", "a crystal's single points in VASP, in r²SCAN+rVV10, r²SCAN, PBEsol and the LDA, with Bader's charges by critic2 (12 atoms): 248 s on 8 vCPUs (AMD EPYC).", "a crystal's one-shot HSE06 single point in VASP, after one in r²SCAN+rVV10, 3 runs (12 atoms): 174 to 248 s each on 8 vCPUs (AMD EPYC).", "a crystal's single points in VASP, in r²SCAN+rVV10, r²SCAN, PBEsol and the LDA, with Bader's charges by critic2, 2 runs (12 atoms): 169 to 322 s each on 16 vCPUs (AMD EPYC).", "a film's one-shot HSE06 single point in VASP, after one in r²SCAN+rVV10 (60 atoms): 1,183 s on 16 vCPUs (Intel Xeon).", "a molecule's r²SCAN+rVV10 relaxation in VASP, and its single points in the other functionals (3 atoms): 457 s on 16 vCPUs (AMD EPYC)."]}